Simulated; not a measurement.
{"formula": "VIrPd2", "space_group": "Amm2", "property": "plasma frequency and Fermi velocity", "method": {"name": "r²SCAN", "program": "The DFT code and BoltzTraP2 26.3.1", "known_error": "In our tests on 28 metals, its plasma frequencies missed the measured ones by 13% in the median and were mostly too high, most of all in the magnets Fe and FeSn, at 1.7 and 2.6 times the measured."}, "notes": ["BoltzTraP2 interpolated the bands from 1056 irreducible k-points. The sums over the Fermi surface are at 300 K, without spin–orbit coupling. The plasma frequency is Drude's, unscreened. All electrons are taken to have one mean free path λ, which isn't calculated. Correlations that make electrons heavier are left out.", "These are the figures of the magnetic order that is given, and can change much with that order.", "The remaining notes are on the crystal's structure and ground state.", "r²SCAN can give a metal moments that are too large, or that the real one lacks, and can choose the wrong order."], "caution": "The crystal's structure or ground state is in some doubt; see the notes after the results.", "values": {"plasma_frequency_eV": 3.03, "rms_fermi_velocity_1e5_m_per_s": 2.58, "resistivity_times_mean_free_path_1e-16_ohm_m2": 15.9, "lowest_plasma_frequency_eV": 2.12, "highest_plasma_frequency_eV": 3.45, "resistivity_times_mean_free_path_along_best_axis_1e-16_ohm_m2": 12.3, "resistivity_times_mean_free_path_along_worst_axis_1e-16_ohm_m2": 26.9}, "structure": {"cell": {"a": 4.379, "b": 5.495, "c": 9.393}, "sites": [["V", "2a", 0, 0, 0], ["V", "2b", 0.5, 0, 0.3224], ["Ir", "4d", 0, 0.2477, 0.2482], ["Pd", "2a", 0, 0, 0.495], ["Pd", "2b", 0.5, 0, 0.827], ["Pd", "4e", 0.5, 0.2467, 0.0749]], "relaxed_in": "r²SCAN", "starting_structure": "a calculated one from the Open Quantum Materials Database"}, "ground_state": {"method": "r²SCAN", "program": "dft", "energy_above_hull_meV_per_atom": 91, "magnetic_order": "antiferromagnetic", "kind_of_order_is_decided_in_this_method": false}, "notes_on_the_results": {"notes": ["The plasma frequency is 3.45 eV along c, 3.33 along b and 2.12 along a, with a root mean square of 3.03. On their own k-mesh, these sums have 0.75 states per eV and atom at the Fermi level.", "The resistivity times λ is 12.3 × 10⁻¹⁶ Ω m² along c, 14.2 along b and 26.9 along a, with a harmonic mean of 15.9.", "The remaining notes are on the crystal's structure and ground state.", "The magnetic order is undecided, since the lowest states are too close to rank with confidence."]}, "run_times": {"this_property": ["r²SCAN single point with band energies, 11 runs (16 atoms, 384 k-points, spin-polarised): from 95 s (bands at 78 k-points) to 4.5 min (bands at 320 k-points) on 16 vCPUs (Intel Xeon), summing to 29 min.", "BoltzTraP2, band interpolation and Boltzmann transport, 4 runs (16 atoms, 30 bands): from 5 s (78 irreducible k-points) to 12 s (1,056 irreducible k-points) on 4 vCPUs (Intel Xeon), summing to 31 s.", "Together these used 7.8 vCPU-hours."]}}